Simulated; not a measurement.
{"formula": "Cs3Ag2CdF9", "space_group": "P-3m1", "property": "relaxed structure and formation energy", "method": {"name": "r²SCAN", "program": "dft", "known_error": "On oxides and halides in our tests, it missed measured formation enthalpies by 0.07 eV per atom and volumes by 1% on average. Its competing phases and elements may have used any of our builds. Put on one zero, their energies agreed within 0.13 meV per atom in nine of ten, but about one magnetic run in fifty ended in another state."}, "notes": ["A learned potential took the relaxation's first steps, and DFT finished it. No distortion of lower symmetry was looked for, except any that an order of spins or orbitals brings, so the crystal may be unstable against one.", "The hull is built from a list of measured and predicted phases of these elements, in the same method. Most of those were relaxed by a learned potential and then loosely by DFT, which in a few left the potential's cell as it was.", "In our tests the cohesive energies of 22 transition metals missed by 0.4 eV per atom on average, and a compound carries its elements' errors in proportion.", "A label such as Cs1 counts that element's sites, in the structure's order.", "The formation energy is relative to bcc Cs, fcc Ag, hcp Cd and F₂ molecules.", "Our list of phases has no other structure of this formula, so none was compared.", "Its gap is called direct or indirect in the zone of the magnetic cell, which is twice as large as the crystal's primitive cell and folds its bands.", "r²SCAN can choose the wrong magnetic order, or give one to a crystal that really has none."], "caution": "Some of these results are doubtful; see the notes after them.", "structure": {"cell": {"a": 6.287, "c": 7.701}, "sites": [["Cs", "1a", 0, 0, 0], ["Cs", "2d", "1/3", "2/3", 0.3346], ["Ag", "2d", "1/3", "2/3", 0.8371], ["Cd", "1b", 0, 0, 0.5], ["F", "3e", 0.5, 0, 0], ["F", "6i", 0.1661, 0.8339, 0.6681]], "relaxed_in": "r²SCAN", "before_relaxation": {"source": "a calculated one from the Alexandria database", "space_group": "P-3m1", "cell": {"a": 6.398, "c": 7.839}, "sites": [["Cs", "1a", 0, 0, 0], ["Cs", "2d", "1/3", "2/3", 0.3338], ["Ag", "2d", "1/3", "2/3", 0.8368], ["Cd", "1b", 0, 0, 0.5], ["F", "3e", 0.5, 0, 0], ["F", "6i", 0.1659, 0.8341, 0.6677]]}}, "values": {"formation_energy_eV_per_atom": -2.277, "energy_above_hull_meV_per_atom": 23, "cohesive_energy_eV_per_atom": 3.4, "band_gap_eV": 0.13, "gap_is_direct": false, "least_direct_gap_eV": 0.16, "density_g_per_cm3": 5.66, "volume_Å3_per_atom": 17.57, "magnetic_order": "antiferromagnetic", "kind_of_order_is_decided_in_this_method": true, "net_moment_μB_per_formula_unit": 0.0, "dimensions_of_bonding": 3, "is_polar": false, "nearest_neighbours_Å": {"Ag–F": 2.21, "Cd–F": 2.22, "Cs–F": 3.13}, "neighbours": {"Cs1": "12 F (6 at 3.13 and 6 at 3.14 Å) [CsF₁₂ cuboctahedron]", "Cs2": "12 F (6 at 3.14 and 6 at 3.15 Å) [CsF₁₂ cuboctahedron]", "Ag": "6 F (3 at 2.21 and 3 at 2.24 Å) [AgF₆ octahedron]", "Cd": "6 F at 2.22 Å [CdF₆ octahedron]", "F1": "2 Ag at 2.21 Å (180° apart) and 4 Cs (2 at 3.14 and 2 at 3.15 Å)", "F2": "1 Cd at 2.22 Å, 1 Ag at 2.24 Å (Cd–F–Ag 180°) and 4 Cs (1 at 3.13, 2 at 3.14 and 1 at 3.15 Å)"}, "shortest_distances_of_other_pairs_Å": {"Cs–Ag": 3.83, "Cs–Cd": 3.85}, "lowest_mixture_of_other_formulas": [{"formula": "CsAgF3", "space_group": "I4/mcm", "share_of_atoms": 0.667, "formation_energy_eV_per_atom": -2.085, "structure_is_from": "the Materials Project"}, {"formula": "CsCdF3", "space_group": "Pm-3m", "share_of_atoms": 0.333, "formation_energy_eV_per_atom": -2.729, "structure_is_from": "the Materials Project"}], "energy_above_that_mixture_meV_per_atom": 23}, "notes_on_the_results": {"notes": ["Through its 6 F, Ag shares corners with 3 Ag (Ag–F–Ag 180°) and 3 Cd. Through its 6 F, Cd shares corners with 6 Ag. That count leaves out Cs.", "In its magnetic order, a distortion strains the crystal by up to 1.0% and shifts atoms by up to 0.03 Å, which is averaged out in the structure that is given. Before that averaging, Ag has 6 F at 2.18 to 2.26 Å.", "Without a U, the gap in r²SCAN of a compound with moments on an open d shell can be several times too narrow."]}, "run_times": {"relaxation_and_ground_state": ["The learned potential PET-MAD, first guess at the structure, which DFT may not use (15 atoms): 14 s on 4 vCPUs (AMD EPYC).", "r²SCAN single point, 4 runs (15 atoms): from 10 s (36 k-points, spin-polarised) to 22 s (144 k-points, spin-polarised, light settings) on 4 vCPUs (Intel Xeon), summing to 61 s.", "r²SCAN single point, 9 runs (spin-polarised): from 11 s (30 atoms, 72 k-points, light settings) to 1.7 min (30 atoms, 224 k-points) on 16 vCPUs, summing to 4.2 min.", "r²SCAN relaxation, 2 runs (spin-polarised): 10 s (15 atoms, 144 k-points, 4 steps) and 81 s (30 atoms, 72 k-points, 5 steps) on 16 vCPUs.", "r²SCAN single point (15 atoms, 135 k-points, spin-polarised, light settings): 94 s on 4 vCPUs (Intel Xeon).", "r²SCAN single point with band energies, 2 runs (30 atoms, 224 k-points, spin-polarised): 44 s (bands at 25 k-points) and 2.5 min (bands at 92 k-points) on 16 vCPUs.", "Together these used 2.6 vCPU-hours."]}}